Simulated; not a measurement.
{"formula": "CsLi2F3", "space_group": "Cmcm", "property": "effective masses", "method": {"name": "r²SCAN without spin–orbit coupling or phonons, as the bare bands' conductivity masses, averaged over each edge's carriers at 300 K", "program": "The DFT code and BoltzTraP2 26.3.1", "known_error": "We have no test on bands as narrow as its holes', whose masses depend strongly on the functional, and whose real carriers often hop as small polarons, while in our tests the electrons' masses of 12 semiconductors were 8% off HSE06's."}, "notes": ["A carrier's mass is the harmonic mean over directions.", "The distance to the next band is the least at one k-point, among the states within 0.1 eV of the edge.", "The remaining notes are on the crystal's structure and ground state.", "The gap of a halide in r²SCAN is typically 25 to 35% too narrow, by our tests."], "caution": "The crystal's structure or ground state is in some doubt; see the notes after the results.", "structure": {"cell": {"a": 8.068, "b": 10.039, "c": 4.807}, "sites": [["Cs", "4c", 0, 0.1803, 0.25], ["Li", "8e", 0.3441, 0, 0], ["F", "4c", 0, 0.5734, 0.25], ["F", "8g", 0.2282, 0.9056, 0.25]], "relaxed_in": "r²SCAN", "starting_structure": "a calculated one from the Alexandria database"}, "values": {"electron_mass_mₑ": 0.58, "electron_masses_by_direction_mₑ": {"along a": 0.54, "along b": 0.58, "along c": 0.61}, "electron_density_of_states_mass_mₑ": 0.57, "effective_density_of_conduction_states_at_300_K_per_cm3": 1.1e+19, "conduction_bottom_at": "Γ", "distance_to_the_next_conduction_band_eV": 1.22, "hole_mass_mₑ": 11, "hole_masses_by_direction_mₑ": {"along a": 8.7, "along b": 8.7, "along c": 23}, "hole_density_of_states_mass_mₑ": 12, "effective_density_of_valence_states_at_300_K_per_cm3": 9.8e+20, "valence_top_at": "Γ", "distance_to_the_next_valence_band_eV": 0.0}, "ground_state": {"method": "r²SCAN", "program": "dft", "energy_above_hull_meV_per_atom": 47, "magnetic_order": "none"}, "notes_on_the_results": {"notes": ["The remaining notes are on the crystal's structure and ground state.", "Learned potentials relaxed some other structures of this formula and put them higher, and DFT didn't calculate them, so one may still be lower."]}, "run_times": {"this_property": ["r²SCAN single point with band energies (12 atoms, 54 k-points, bands at 54 k-points): 11 s on 4 vCPUs (Intel Xeon).", "r²SCAN single point with band energies, 4 runs (12 atoms, 54 k-points): from 7 s (bands at 320 k-points) to 14 s (bands at 220 k-points) on 16 vCPUs (Intel Xeon), summing to 36 s.", "BoltzTraP2, band interpolation and Boltzmann transport (12 atoms, 10 bands, 435 irreducible k-points): 9 s on 4 vCPUs (AMD EPYC).", "Together these used 11 vCPU-minutes."]}}